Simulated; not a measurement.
{"formula": "ZrNiIrGa", "space_group": "I-4m2", "property": "relaxed structure and formation energy", "method": {"name": "r²SCAN", "program": "dft", "known_error": "On alloys and other crystals with few anions or none in our tests, it missed measured formation enthalpies by 0.05 eV per atom and volumes by 1.5% on average. Its competing phases and elements may have used any of our builds. Put on one zero, their energies agreed within 0.13 meV per atom in nine of ten, but about one magnetic run in fifty ended in another state."}, "notes": ["A learned potential took the relaxation's first steps, and DFT finished it. No distortion of lower symmetry was looked for, except any that an order of spins or orbitals brings, so the crystal may be unstable against one.", "The values with spin–orbit coupling rest on a further run, with no atom moved. All the others leave it out.", "The hull is built from a list of measured and predicted phases of these elements, in the same method. Most of those were relaxed by a learned potential and then loosely by DFT, which in a few left the potential's cell as it was.", "In our tests the cohesive energies of 22 transition metals missed by 0.4 eV per atom on average, and a compound carries its elements' errors in proportion.", "The states at the Fermi level are averaged over about 0.1 eV.", "Our list of phases has no other structure of this formula, so none was compared."], "structure": {"cell": {"a": 4.052, "c": 7.31}, "sites": [["Zr", "2a", 0, 0, 0], ["Ni", "2c", 0, 0.5, 0.25], ["Ir", "2d", 0, 0.5, 0.75], ["Ga", "2b", 0, 0, 0.5]], "relaxed_in": "r²SCAN", "before_relaxation": {"source": "a calculated one from the Alexandria database", "space_group": "I-4m2", "cell": {"a": 4.088, "c": 7.384}, "sites": [["Zr", "2a", 0, 0, 0], ["Ni", "2c", 0, 0.5, 0.25], ["Ir", "2d", 0, 0.5, 0.75], ["Ga", "2b", 0, 0, 0.5]]}}, "values": {"formation_energy_eV_per_atom": -0.659, "energy_above_hull_meV_per_atom": 79, "cohesive_energy_eV_per_atom": 5.74, "band_gap_eV": 0.0, "states_at_fermi_level_per_eV_per_atom": 0.4, "unenhanced_sommerfeld_coefficient_mJ_per_K2_per_mol_of_atoms": 0.94, "density_g_per_cm3": 11.39, "volume_Å3_per_atom": 15.0, "magnetic_order": "none", "formation_energy_with_spin_orbit_eV_per_atom": -0.653, "band_gap_with_spin_orbit_eV": 0.0, "states_at_fermi_level_with_spin_orbit_per_eV_per_atom": 0.37, "dimensions_of_bonding": 3, "is_polar": false, "nearest_neighbours_Å": {"Ni–Ga": 2.73, "Zr–Ir": 2.73, "Zr–Ni": 2.73}, "neighbours": {"Zr": "4 Ni at 2.73 Å, 4 Ir at 2.73 Å and 4 Ga at 2.87 Å [cuboctahedron]", "Ni": "4 Zr at 2.73 Å, 4 Ga at 2.73 Å and 4 Ir at 2.87 Å [cuboctahedron]", "Ir": "4 Zr at 2.73 Å, 4 Ga at 2.73 Å and 4 Ni at 2.87 Å [cuboctahedron]", "Ga": "4 Ni at 2.73 Å, 4 Ir at 2.73 Å and 4 Zr at 2.87 Å [cuboctahedron]"}, "lowest_mixture_of_other_formulas": [{"formula": "Zr6Ni16Ga7", "space_group": "Fm-3m", "share_of_atoms": 0.41, "formation_energy_eV_per_atom": -0.557, "structure_is_by_analogy": true}, {"formula": "ZrIrGa", "space_group": "P-62m", "share_of_atoms": 0.326, "formation_energy_eV_per_atom": -0.932, "structure_is_by_analogy": true}, {"formula": "Zr2Ir5Ga", "space_group": "Pbam", "share_of_atoms": 0.226, "formation_energy_eV_per_atom": -0.852, "structure_is_by_analogy": true}, {"formula": "Ni5Ga3", "space_group": "Cmmm", "share_of_atoms": 0.038, "formation_energy_eV_per_atom": -0.359, "structure_is_from": "the Materials Project"}], "energy_above_that_mixture_meV_per_atom": 79}, "notes_on_the_results": {"notes": ["The formation energy is relative to ω-Zr (lower in r²SCAN than its usual form), ferromagnetic fcc Ni, fcc Ir and α-Ga.", "No lower state came from starting with parallel or opposed spins."]}, "run_times": {"relaxation_and_ground_state": ["The learned potential PET-OMat, first guess at the structure, which DFT may not use (4 atoms): 8 s on 4 vCPUs (AMD EPYC).", "r²SCAN single point, 8 runs: from 10 s (4 atoms, 576 k-points, light settings) to 49 s (8 atoms, 288 k-points, spin-polarised, light settings) on 4 vCPUs (Intel Xeon), summing to 3.5 min.", "r²SCAN relaxation (4 atoms, 600 k-points, 6 steps): 24 s on 4 vCPUs (Intel Xeon).", "r²SCAN relaxation (4 atoms, 3,456 k-points, 5 steps): 22 s on 16 vCPUs (Intel Xeon).", "r²SCAN single point with band energies (4 atoms, 800 k-points, bands at 301 k-points): 28 s on 4 vCPUs (Intel Xeon).", "r²SCAN single point with density of states (4 atoms, 14×14×14 k-mesh): 34 s on 4 vCPUs (Intel Xeon).", "r²SCAN+SOC single point with density of states (4 atoms, 14×14×14 k-mesh): 24 s on 16 vCPUs (Intel Xeon).", "Together these used 33 vCPU-minutes."]}}